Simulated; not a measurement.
{"formula": "NbVNi3", "space_group": "Cmcm", "property": "magnetic ground state among collinear orders", "method": {"name": "r²SCAN", "program": "dft", "known_error": "On metals of V to Ni other than oxides and halides in our tests, it told rightly whether a magnet has a net moment or is an antiferromagnet in 82 of 96, made strong magnets' net moments 14% too large on average, and gave moments to 13 of 22 that have no magnetic order. Its competing phases and elements may have used any of our builds. Put on one zero, their energies agreed within 0.13 meV per atom in nine of ten, but about one magnetic run in fifty ended in another state."}, "notes": ["The moments are spins alone, and a site's is that within a sphere whose radius is about 0.4 of its atom's shortest bond.", "A label such as Ni1 counts that element's sites, in the structure's order.", "Plain r²SCAN's moments in the antiferromagnetic metals that we tested were about right where the measured ones are large, but 1 to 2 μB too high where those are about 2 μB or less. Plain r²SCAN also gives moments, small or large, to many metals that have no magnetic order."], "caution": "Some of these results are doubtful; see the notes after them.", "structure": {"cell": {"a": 3.698, "b": 13.751, "c": 4.907}, "sites": [["Nb", "4c", 0, 0.2165, 0.25], ["V", "4c", 0, 0.0071, 0.25], ["Ni", "4c", 0, 0.836, 0.25], ["Ni", "8f", 0, 0.4077, 0.5002]], "relaxed_in": "r²SCAN", "starting_structure": "a calculated one from the Alexandria database"}, "values": {"magnetic_order": "antiferromagnetic", "kind_of_order_is_decided_in_this_method": false, "net_moment_μB_per_formula_unit": 0.0, "site_moments_μB": {"V": [0.3, -0.3], "Ni1": [0.05, -0.05], "Ni2": [0.05, -0.05]}}, "ground_state": {"method": "r²SCAN", "program": "dft", "energy_above_hull_meV_per_atom": 88}, "notes_on_the_results": {"notes": ["The magnetic order is undecided, since the lowest states are too close to rank with confidence. The values are for one of them. Spins are opposed in all of the V–V pairs at 2.46 Å. The spins form alternating (001) layers, 2.5 Å apart. DFT often gives a metal weak moments that the real one lacks, so this one's may not be real.", "This is the lowest state found from 14 collinear starts. With the full k-points, and relaxed only where that promised a gain, this state lies 0.8 meV per V below the state without moments. Relaxing this order promised next to no gain, so its structure is the one to which the parallel start relaxed."]}}